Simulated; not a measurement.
{"subject": "Segregation of W in place of Ni to the (101) twin boundary of NiSi (MnP type)", "series": ["Guests in place of Ni at the (101) twin boundary of NiSi (MnP type), in which the guest changes", "W in place of Ni at the grain boundaries of NiSi (MnP type), in which the boundary changes"], "method": "Plane-wave PAW r²SCAN, at a cutoff of 480 eV, with no spin–orbit coupling, zero-point energy or entropy. The periodic cell has 224 sites and one guest for every 1.01 nm² of the boundary, 10.1 Å from its images. Its size is fixed, and its second boundary, whose atoms are held, is 13.3 Å away. The learned potential PET-MAD proposed forms at the boundary from 46 starts. r²SCAN relaxed 8 of those forms, mostly the likeliest to be lowest. The perfect crystal, in a cell of 96 sites, was searched likewise. Throughout, the perfect crystal included, the guest replaces one Ni atom. It may prefer another sort of site, which isn't compared here. The boundary has more symmetry than the whole cell, so some of the forms that were relaxed may be near copies. Only the lowest of any that match is listed. A guest beside a vacancy wasn't tried, and a large one may lie lower there. Relaxations ran to 0.015 eV/Å, looser than the program's default, on 4 k-points with a Gaussian smearing of 0.25 eV. Each energy is a single point on 21 k-points, at a smearing of 0.15 eV, with a search for lower electronic states, extrapolated to no smearing. In those the program solves a few k-points and interpolates to the rest, which isn't its default, and the search's trials take a coarser mesh. The other cells' meshes are about as dense. The other methods are such single points on r²SCAN's lowest structures, scaled to their own volume of NiSi: PBEsol (360 eV, lengths × 0.9978) and RPBE (360 eV, lengths × 1.0162). Neighbours are an element's atoms up to 1.25 times as far as its nearest. A segregation energy is a form's energy less that of the guest's lowest form in the perfect crystal, so a negative one means that the boundary binds it. Whether the guest would dissolve or precipitate isn't tested.", "known_errors": "In our tests on 6 cases in conducting compounds, twice the area moved the lowest segregation energy by 0.03 eV on average (3% of the mean size, and at most 0.05 eV), and the change in the work of separation by 0.02 eV on average (2% of the mean size, and at most 0.03 eV). Harder searches on other potentials found a form over 0.05 eV lower, in the bulk or at the boundary, in 1 of 20 random cases, and on the faces in 1 of 20. The wider cells were of NiAl, RuAl and TiN, the searches were in those, ZrN and TaN, and neither had a silicide or an antisite.", "lab_check": "Too few measurements could be compared to pass or fail our segregation energies in conducting compounds. Against the only one, a loosely measured free energy in NiAl, r²SCAN bound the guest too strongly, by 438% of the measured size.", "clean_boundary": {"method": "r²SCAN", "crystal": "MnP type", "disorientation_deg": 85.01, "energy_J_m2": 0.573, "excess_volume_A": 0.15, "work_of_separation_J_m2": 3.5, "roomiest_hole_radius_A": 2.06, "roomiest_hole_radius_in_the_bulk_A": 1.93, "repeat_in_coincidence_cells": 2, "found_by": "A search of 978 trials on interatomic potentials, ranked by the learned PET-MAD, varied the grains' slide, the boundary's number of atoms and its repeat, at the crystal's composition. r²SCAN relaxed the lowest candidates, and this is the lowest of those that ended soundly, or the simplest that ties with it."}, "in_the_perfect_crystal": [{"form": "in place of Ni", "r²SCAN": {"site_without_the_guest": {"neighbours": "6 Si at a mean 2.34 Å and 4 Ni at a mean 2.67 Å", "Voronoi_volume_A3": 11.5}, "guest_to_neighbours_A": {"Si": [2.36, 2.45, 2.45, 2.46, 2.46, 2.5], "Ni": [2.69, 2.69, 2.7, 2.78, 3.26, 3.26]}, "guest_Voronoi_volume_A3": 12.8, "largest_move_of_the_host_A": 0.16, "guest_Bader_charge_e": 0.13}}], "at_the_boundary": [{"form": "in place of Ni, 1.8 Å from the plane", "r²SCAN": {"site_without_the_guest": {"neighbours": "6 Si at a mean 2.33 Å and 3 Ni at a mean 2.73 Å", "Voronoi_volume_A3": 11.8}, "guest_off_that_site_A": 0.43, "guest_to_neighbours_A": {"Si": [2.49, 2.49, 2.53, 2.54, 2.55, 2.61, 2.81], "Ni": [2.61, 2.62, 2.86]}, "guest_Voronoi_volume_A3": 13.8, "largest_move_of_the_host_A": 0.48, "guest_Bader_charge_e": 0.27, "segregation_energy_eV": -0.21}}, {"form": "in place of Ni, 0.3 Å from the plane (the roomiest site)", "r²SCAN": {"site_without_the_guest": {"neighbours": "5 Si at a mean 2.34 Å and 5 Ni at a mean 2.67 Å", "Voronoi_volume_A3": 12.2}, "guest_off_that_site_A": 0.36, "guest_to_neighbours_A": {"Si": [2.41, 2.5, 2.61, 2.62, 2.64, 2.64], "Ni": [2.49, 2.62, 2.62, 2.88]}, "guest_Voronoi_volume_A3": 13.7, "largest_move_of_the_host_A": 0.57, "guest_Bader_charge_e": 0.43, "segregation_energy_eV": -0.21}}, {"form": "in place of Ni, 1.7 Å from the plane", "r²SCAN": {"site_without_the_guest": {"neighbours": "6 Si at a mean 2.32 Å and 4 Ni at a mean 2.75 Å", "Voronoi_volume_A3": 11.7}, "guest_off_that_site_A": 0.31, "guest_to_neighbours_A": {"Si": [2.4, 2.45, 2.45, 2.46, 2.52, 2.55], "Ni": [2.51, 2.8, 2.82, 2.91]}, "guest_Voronoi_volume_A3": 13.6, "largest_move_of_the_host_A": 0.35, "guest_Bader_charge_e": 0.17, "segregation_energy_eV": 0.2}}, {"form": "in place of Ni, 1.9 Å from the plane (the tightest site)", "r²SCAN": {"site_without_the_guest": {"neighbours": "6 Si at a mean 2.29 Å and 3 Ni at a mean 2.54 Å", "Voronoi_volume_A3": 10.8}, "guest_to_neighbours_A": {"Si": [2.38, 2.41, 2.41, 2.45, 2.51, 2.51], "Ni": [2.67, 2.67, 2.75, 3.11, 3.12, 3.18, 3.19]}, "guest_Voronoi_volume_A3": 13.0, "largest_move_of_the_host_A": 0.46, "guest_Bader_charge_e": 0.09, "segregation_energy_eV": 0.85}}], "lowest_form": {"segregation_energy_eV": {"r²SCAN": -0.21, "PBEsol": -0.29, "RPBE": -0.15}, "agreement": "The methods agree on the sign. In r²SCAN, PBEsol and RPBE the boundary binds the guest. They span 0.14 eV, or 48% of the largest."}, "cohesion": {"method": "The cell is parted at the weakest cut that was found for the clean boundary (others may be as weak) by 13 Å of vacuum, with a dipole correction, and relaxed. The change in the work of separation is the guest's energy on the faces less that in its lowest form at the boundary (Rice and Wang's measure), so a positive one strengthens it and a negative one embrittles it. This is ideal brittle parting, with no plasticity, and it matters only as far as the guest gathers there. r²SCAN relaxed 3 of the potential's forms on the faces.", "lab_check": "Too few measurements could be compared to pass or fail our changes to cohesion in conducting compounds. r²SCAN had the right sign for 0 of 2 guests that mechanical tests find to strengthen NiAl's boundaries, or for 2 of 2 with the guest left where the cut finds it. No other compound was checked.", "doubts": ["Some of these results are doubtful; see the notes after them."], "with_the_guest_in_its_lowest_form_on_or_just_under_either_face": {"form": "in place of Ni, 1.8 Å beneath the outermost plane of a face that ends in Ni and Si", "r²SCAN": {"site_without_the_guest": {"neighbours": "7 Si at a mean 2.43 Å and 5 Ni at a mean 3.06 Å", "Voronoi_volume_A3": 13.4}, "guest_off_that_site_A": 0.36, "guest_to_neighbours_A": {"Si": [2.46, 2.46, 2.56, 2.56, 2.59, 2.66, 2.68], "Ni": [2.98, 2.98, 2.98, 3.17, 3.17, 3.24, 3.24]}, "guest_Voronoi_volume_A3": 16.9, "largest_move_of_the_host_A": 0.58, "guest_Bader_charge_e": 0.28, "change_in_work_function_eV": -0.12, "segregation_energy_eV": -1.29}, "change_in_work_of_separation_eV_per_guest": {"r²SCAN": -1.09, "PBEsol": -0.96, "RPBE": -0.86}, "at_this_coverage": {"r²SCAN": {"J_m2": -0.17, "percent_of_the_clean_work": -4.9}}, "agreement": "The methods agree on the sign. In r²SCAN, PBEsol and RPBE it lowers the work of separation of the boundary. They span 0.23 eV, or 21% of the largest."}, "with_the_guest_left_where_that_cut_finds_it": "the same form", "notes_on_the_results": {"doubts": ["So its faces are metastable, and the value of a guest that disturbs them is unsure by up to about 1.3 eV."]}}, "structure": {"about": "The lowest form at the boundary, relaxed in r²SCAN, in Å, from the guest outwards. The boundary is normal to z.", "cell": [[6.689, 7.559, 0.0], [-6.689, 7.559, 0.0], [0.0, 0.0, 26.658]], "atoms": "W 0.00 0.00 0.00; Si 1.73 1.32 -1.21; Si -1.74 1.32 -1.20; Si -0.01 -1.83 1.74; Si 1.65 -1.89 -0.42; Si -1.66 -1.88 -0.41; Si -0.01 -1.26 -2.28; Ni 1.99 1.25 1.13; Ni -2.01 1.24 1.12; Si -0.01 2.53 1.23; Ni -0.01 0.97 -2.69; Ni 3.25 -0.26 -0.48; Ni -3.28 -0.26 -0.48; Ni 1.47 -0.39 3.03; Ni -1.49 -0.39 3.03; Si -0.01 3.19 -1.90; Ni 2.04 -2.66 1.76; Ni 1.55 3.45 -0.30; Ni -2.06 -2.66 1.76; Ni -1.57 3.45 -0.30; Si 3.34 -0.68 1.73; Si -3.36 -0.69 1.73; Si 1.63 1.94 3.29; Si -1.65 1.93 3.29; Ni 1.63 -2.87 -2.62; Ni -1.65 -2.87 -2.62; Si 3.31 -1.31 -2.47; Si -3.33 -1.31 -2.47; Ni 1.63 -0.66 -4.04; Ni -1.65 -0.66 -4.04; Ni 3.35 0.98 -2.74; Ni -3.37 0.98 -2.74; Ni 1.52 -4.17 -0.29; Ni -1.53 -4.17 -0.29; Si 3.34 3.12 1.09; Si -3.36 3.11 1.09; Si -0.01 -0.65 4.71; Ni -0.01 3.55 3.23; Si -0.01 -4.43 -1.91; Si -1.68 1.61 -4.26; Si 1.66 1.60 -4.27; Ni 4.71 1.15 1.07; Si 3.36 3.21 -1.80; Ni -4.73 1.15 1.07; Si -3.38 3.21 -1.80; Si 1.68 -2.55 3.98; Si -1.70 -2.55 3.99; Ni -0.01 -3.99 3.13; Ni -0.01 3.20 -4.12; Si 4.99 1.22 -1.17; Si -5.01 1.22 -1.17; Si 4.98 -1.78 -0.40; Si -5.00 -1.78 -0.41; Si -0.01 -5.25 1.18; Ni 1.91 4.95 1.76; Ni -1.93 4.95 1.76; Ni 1.68 4.71 -2.61; Ni -1.70 4.71 -2.61; Si 3.31 -0.59 4.58; Si -3.33 -0.60 4.59; Si -0.01 -0.94 -5.63; Ni 1.66 0.89 5.44; Ni -1.67 0.89 5.44; Si -0.01 2.47 5.28; Ni 3.30 3.49 3.33; Ni -3.32 3.49 3.33; Si -1.67 -2.86 -4.89; Si 1.66 -2.86 -4.89; Ni 5.13 -0.36 3.12; Ni -0.01 -4.38 -4.14; Ni -5.15 -0.36 3.12; Ni 3.34 3.19 -4.10; Ni -3.37 3.19 -4.10; Ni -0.01 -2.85 5.53; Si -0.01 6.26 1.62; Ni 5.01 -0.66 -4.04; Ni -5.03 -0.66 -4.05; Si 3.32 -0.93 -5.61; Si -0.01 2.16 -6.23; Si -3.34 -0.93 -5.61; Ni -1.68 0.58 -6.37; Si 1.66 5.04 4.00; Ni 1.66 0.58 -6.41; Si -1.68 5.04 4.00; Si 1.67 -5.60 3.23; Si -1.69 -5.60 3.23; Si -0.01 6.25 -2.41; Si 3.32 2.47 5.31; Si -3.34 2.47 5.31; Si 5.01 1.60 -4.28; Si -5.03 1.59 -4.29; Ni -0.01 -0.60 6.95; Si 1.67 4.70 -4.89; Si -1.68 4.70 -4.88; Ni 3.33 -2.80 5.55; Ni -3.35 -2.80 5.55; Ni -0.01 -6.62 -2.72; Ni -0.01 -3.14 -6.47; Ni -0.01 4.72 5.55; Si -0.01 -5.09 5.22; Ni -0.01 7.36 -0.36; Si 3.33 2.16 -6.22; Si -3.35 2.16 -6.22; Ni 5.00 0.91 5.43; Ni -5.01 0.91 5.43; Si -1.68 -2.18 7.09; Si 1.66 -2.19 7.10; Ni 3.32 -0.59 6.91; Ni -3.34 -0.59 6.91; Ni 1.66 3.12 6.89; Ni -1.68 3.13 6.88; Ni -0.01 4.42 -6.46; Ni 3.34 -3.14 -6.45; Ni -3.35 -3.13 -6.45; Ni -0.01 -0.93 -7.89; Si 1.66 0.91 7.72; Si -1.68 0.92 7.71; Ni 5.00 0.57 -6.37; Ni -5.02 0.57 -6.41; Si -0.01 -5.41 -6.24; Ni -1.68 -4.44 6.86; Ni 1.66 -4.45 6.86; Si -0.01 6.94 4.73; Ni 1.66 2.78 -7.78; Ni -1.68 2.82 -7.78; Si 1.67 -2.49 -8.03; Ni 3.33 -0.93 -7.88; Ni -3.36 -0.93 -7.88; Si -1.68 -2.49 -8.09; Si -0.01 6.62 -5.62; Si -1.68 0.61 -8.60; Si 1.66 0.57 -8.72; Si -0.01 2.84 8.45; Si -1.69 5.39 7.09; Si 1.67 5.38 7.10; Si -0.01 -1.63 9.06; Si 5.00 0.92 7.70; Si -5.02 0.91 7.71; Ni -1.69 -4.74 -7.78; Ni 1.67 -4.78 -7.78; Ni -0.01 0.64 9.29; Si 3.34 2.84 8.44; Si -3.36 2.84 8.44; Si 1.66 5.07 -8.03; Si -0.01 2.51 -9.33; Si -0.01 -4.72 8.44; Si -1.68 5.07 -8.09; Si 3.33 -1.62 9.04; Si -3.35 -1.62 9.04; Ni -0.01 6.97 6.96; Ni 3.34 0.64 9.28; Ni -1.68 -3.21 9.20; Ni -3.35 0.64 9.28; Ni 1.66 -3.21 9.24; Si 5.01 0.61 -8.60; Si -5.02 0.57 -8.72; Si 3.33 2.51 -9.33; Ni -0.14 0.34 -10.22; Si -3.36 2.51 -9.33; Si -0.01 -1.97 -10.09; Ni -0.01 6.63 -7.89; Ni -1.68 4.36 9.20; Ni 1.67 4.36 9.24; Si -0.01 -5.05 -9.33; Ni -3.23 0.34 -10.22; Ni 1.66 -3.54 -10.01; Ni 1.66 -1.00 10.60; Ni -1.68 -0.96 10.61; Ni 3.46 0.34 -10.22; Si 3.34 -1.97 -10.09; Si -3.35 -1.97 -10.09; Si -0.01 5.93 9.06; Ni -1.68 -3.58 -10.14; Ni 1.66 4.02 -10.01; Ni -1.68 3.98 -10.14; Si 1.66 1.29 10.86; Ni -0.01 2.85 10.72; Si -1.68 1.29 10.91; Si -0.01 5.58 -10.09; Ni 3.33 2.85 10.71; Ni -0.01 -6.92 9.28; Ni -3.36 2.85 10.71; Ni -0.01 -4.71 10.71; Si 1.66 0.67 -11.62; Ni 5.00 -0.97 10.61; Ni -5.03 -1.00 10.60; Ni 0.26 2.59 -11.57; Si -1.68 1.34 -11.71; Si -1.68 -3.17 11.42; Si -5.03 1.28 10.86; Si 5.01 1.29 10.91; Si 1.66 -3.21 11.55; Si -0.01 -1.27 12.16; Ni 3.07 2.59 -11.57; Ni 0.26 -1.19 -12.26; Si -1.68 4.39 11.43; Ni -3.62 2.59 -11.57; Si 1.66 4.35 11.55; Si -1.68 -2.44 -12.13; Ni -0.14 -7.21 -10.22; Ni 0.26 -4.97 -11.57; Si 3.33 -1.27 12.16; Si -3.36 -1.27 12.16; Si -5.03 0.67 -11.62; Ni 3.07 -1.19 -12.26; Si 1.66 -3.11 -12.22; Si 5.01 1.34 -11.71; Ni -3.62 -1.19 -12.26; Ni 1.66 0.24 12.83; Si -0.01 1.81 12.92; Ni -1.68 0.20 12.96; Si 1.66 4.45 -12.22; Si -1.68 5.11 -12.13; Si 3.34 1.81 12.92; Si -3.35 1.81 12.92; Ni -0.14 -3.44 13.04; Ni -0.14 4.12 13.04; Si -0.01 6.29 12.16; Ni -5.03 0.24 12.83; Ni 0.26 6.37 -12.26; Ni -3.23 -3.44 13.04; Ni 5.01 0.20 12.96; Ni 3.46 -3.44 13.04; Si -0.01 -5.75 12.92"}, "run_times": ["relaxations with the learned potential PET-MAD, which propose the guest's sites, 3 runs (96 to 224 atoms): 215 to 740 s each on 16 vCPUs (AMD EPYC).", "r²SCAN relaxation, 2 runs (96 atoms): 98 to 138 s each on 8 vCPUs (AMD EPYC).", "r²SCAN single point, with a search for lower electronic states, in the DFT code, 2 runs (96 atoms): 336 to 572 s each on 8 vCPUs (AMD EPYC, Intel Xeon).", "PBEsol stresses of the perfect crystal, for its lattice, in the DFT code (8 atoms): 54 s on 16 vCPUs (AMD EPYC).", "PBEsol single point, with a search for lower electronic states, in the DFT code, 2 runs (96 atoms): 165 to 269 s each on 8 vCPUs (AMD EPYC).", "RPBE stresses of the perfect crystal, for its lattice, in the DFT code (8 atoms): 49 s on 16 vCPUs (AMD EPYC).", "RPBE single point, with a search for lower electronic states, in the DFT code, 2 runs (96 atoms): 156 to 274 s each on 8 vCPUs (AMD EPYC).", "r²SCAN relaxation (224 atoms): 14 s on one H200.", "r²SCAN relaxation, 16 runs (224 atoms): 287 to 1,013 s each on 16 vCPUs (AMD EPYC, AMD EPYC 9755, Intel Xeon, Intel Xeon 6975P-C, Intel Xeon Platinum 8488C).", "r²SCAN single point, with a search for lower electronic states, in the DFT code, 2 runs (224 atoms): 51 to 81 s each on one H200.", "r²SCAN relaxation, 5 runs (224 atoms): 15 to 20 s each on one H100.", "r²SCAN single point, with a search for lower electronic states, in the DFT code, 7 runs (224 atoms): 54 to 87 s each on one H100.", "PBEsol single point, with a search for lower electronic states, in the DFT code, 4 runs (224 atoms): 29 to 40 s each on one H100.", "RPBE single point, with a search for lower electronic states, in the DFT code, 2 runs (224 atoms): 33 to 45 s each on one H100.", "RPBE single point, with a search for lower electronic states, in the DFT code, 2 runs (224 atoms): 33 to 40 s each on one H200."]}